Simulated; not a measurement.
{"formula": "LaMgAg2", "space_group": "Fm-3m", "property": "plasma frequency and Fermi velocity", "method": {"name": "r²SCAN", "program": "The DFT code and BoltzTraP2 26.3.1", "known_error": "In our tests on 28 metals, its plasma frequencies missed the measured ones by 13% in the median and were mostly too high, most of all in the magnets Fe and FeSn, at 1.7 and 2.6 times the measured."}, "notes": ["BoltzTraP2 interpolated the bands from 511 irreducible k-points. The sums over the Fermi surface are at 300 K, without spin–orbit coupling. The plasma frequency is Drude's, unscreened. All electrons are taken to have one mean free path λ, which isn't calculated. Correlations that make electrons heavier are left out."], "caution": "The crystal's structure or ground state is in some doubt; see the notes after the results.", "structure": {"cell": {"a": 7.233}, "sites": [["La", "4a", 0, 0, 0], ["Mg", "4b", 0.5, 0.5, 0.5], ["Ag", "8c", 0.25, 0.25, 0.25]], "relaxed_in": "r²SCAN", "starting_structure": "a calculated one from the Materials Project"}, "values": {"plasma_frequency_eV": 4.98, "rms_fermi_velocity_1e5_m_per_s": 4.29, "resistivity_times_mean_free_path_1e-16_ohm_m2": 10.0}, "ground_state": {"method": "r²SCAN", "program": "dft", "energy_above_hull_meV_per_atom": 24, "magnetic_order": "none"}, "notes_on_the_results": {"notes": ["On their own k-mesh, these sums have 1.22 states per eV and atom at the Fermi level.", "The remaining notes are on the crystal's structure and ground state.", "Another structure of this formula, one built by analogy with a form of LaMgCu₂, in space group P6_3/mmc, lies 24 meV per atom below the crystal."]}, "run_times": {"this_property": ["r²SCAN single point with band energies, 7 runs (4 atoms, 8×8×8 k-mesh): from 5 s (bands at 35 k-points) to 13 s (bands at 320 k-points) on 4 vCPUs (AMD EPYC), summing to 71 s.", "BoltzTraP2, band interpolation and Boltzmann transport, 4 runs (4 atoms, 4 bands): from 8 s (84 irreducible k-points) to 14 s (511 irreducible k-points) on 4 vCPUs (AMD EPYC), summing to 41 s.", "Together these used 7.5 vCPU-minutes."]}}